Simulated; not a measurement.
{"material": "amorphous Nb₀.₈Ti₀.₂O₂.₄ on monolayer WS₂", "family": "amorphous insulators on monolayer channels", "design": {"channel": "WS2", "host": "Nb", "guest": "Ti", "share": 0.2, "nitrogen": 0}, "what": "one cell of amorphous Nb₀.₈Ti₀.₂O₂.₄", "formula": "Nb24Ti6O72", "method": "Quenched from the melt with the learned potential PET-MAD, which also gave the vibrations, and relaxed with its cell in r²SCAN (our DFT code). The gap with vibrations is from one snapshot, so its difference from the gap at rest is noisy. A gap is at Γ. It passes over one filled level for every 20 anions, and up to as many empty ones that are spread over fewer than ten atoms. The number of empty levels that are passed over is 0 in r²SCAN, 0 in HSE06, and in dielectric-dependent PBE0 0 at rest and 2 in the snapshot. So those four gaps may not all end on the same level. With no empty level passed over in each, and the same filled ones, the gaps would be 3.38, 4.41, 4.95 and 3.90 eV. Our DFT code is version 0.2.0, and VASP is version 6.6.1, in our patched build r10. PET-MAD gives forces in two ways, as the gradient of its energy and by a quicker direct prediction, which needn't agree with it. This cell was quenched with the gradient, and the glasses in the method's own check against measurements with the direct forces. The optical permittivity is from r²SCAN in VASP.", "check_against_measurements": {"summary": "This method failed its check, against 20 barriers for holes by photoemission on MoS₂ and WS₂ of one or more layers. A change of insulator was 1.31 eV off (root mean square), where 0.5 was allowed and predicting no change gives 1.28. The values were 1.0 eV off, and the worst, one each of TiO₂ and ZnO, 2.5 eV. Three changes of channel on silica were 0.95 eV off, against 0.57. Six conduction edges by internal photoemission were from 0.4 eV too low to 1.4 eV too high. These figures are from before hydrogen was tethered to the anions in the melt. The channel's gap, which the barrier for electrons subtracts, is unchecked, as are the density, the permittivity and the bonds.", "properties": {}}, "caveats": ["By our own rule, a cell is partly crystallised if its cations' strongest Bragg peak is over half a perfect crystal's. Glassy ones have 0.15 to 0.4 of it, and some lie between.", "The hybrid's gaps of these glasses can miss those of real films by about 2 eV either way. Silica's is 9.9 eV against a measured 8.9 (Afanas'ev and Stesmans, 2000)."], "quench_ps": 14.1, "partly_crystallised": false, "density_g_cm3": 3.979, "optical_permittivity_zz": 4.438, "gap_ev": {"r2scan": 3.379, "hse06": 4.409, "dielectric_dependent_pbe0": 4.951, "dielectric_dependent_pbe0_with_vibrations": null}, "cations": {"Nb": {"anions_around": 5.583, "median_bond_angstrom": 1.941}, "Ti": {"anions_around": 5.0, "median_bond_angstrom": 1.886}}, "largest_force_left_ev_angstrom": 0.038, "structure_from_learned_potential": {"lattice_angstrom": [[11.628, 0.0, 0.0], [0.0, 11.628, 0.0], [0.0, 0.0, 11.628]], "sites_fractional": [["O", 0.0411, 0.3299, 0.272], ["O", 0.3146, 0.2041, 0.9533], ["O", 0.7079, 0.0335, 0.792], ["O", 0.2388, 0.6201, 0.3721], ["Ti", 0.7705, 0.2018, 0.2336], ["O", 0.4495, 0.6663, 0.2043], ["O", 0.227, 0.0285, 0.8484], ["O", 0.417, 0.4663, 0.3355], ["O", 0.2235, 0.6703, 0.1303], ["Ti", 0.7097, 0.7089, 0.6716], ["Nb", 0.8543, 0.0865, 0.7756], ["Nb", 0.9626, 0.4158, 0.1381], ["O", 0.3566, 0.0796, 0.6365], ["O", 0.4275, 0.8525, 0.7727], ["Nb", 0.3057, 0.8001, 0.6788], ["O", 0.0353, 0.2368, 0.4747], ["O", 0.8379, 0.2198, 0.3782], ["Nb", 0.7464, 0.3595, 0.9054], ["O", 0.4351, 0.3358, 0.0684], ["O", 0.3753, 0.8684, 0.547], ["O", 0.8841, 0.9228, 0.663], ["O", 0.851, 0.4806, 0.8159], ["O", 0.0554, 0.5064, 0.4525], ["O", 0.6943, 0.3288, 0.2093], ["Nb", 0.6761, 0.9011, 0.4954], ["O", 0.4849, 0.1037, 0.0869], ["Nb", 0.0815, 0.7248, 0.1086], ["Nb", 0.3247, 0.5678, 0.2503], ["O", 0.1507, 0.5056, 0.6783], ["O", 0.2356, 0.963, 0.4026], ["O", 0.4332, 0.0151, 0.317], ["O", 0.2554, 0.7003, 0.8142], ["O", 0.2918, 0.6633, 0.5918], ["O", 0.7136, 0.723, 0.1191], ["Ti", 0.097, 0.9192, 0.3719], ["Nb", 0.2021, 0.542, 0.5215], ["O", 0.8992, 0.3843, 0.5719], ["Nb", 0.9251, 0.1167, 0.4816], ["Nb", 0.5966, 0.7266, 0.2309], ["Ti", 0.6919, 0.4386, 0.3321], ["O", 0.2825, 0.4147, 0.5009], ["O", 0.7826, 0.7365, 0.8195], ["Nb", 0.2724, 0.3286, 0.0566], ["O", 0.4609, 0.2868, 0.8149], ["O", 0.6174, 0.8387, 0.3496], ["Ti", 0.4893, 0.2177, 0.9754], ["Nb", 0.5369, 0.0086, 0.2005], ["Nb", 0.5621, 0.9408, 0.8082], ["Nb", 0.3162, 0.1536, 0.7826], ["O", 0.2485, 0.4377, 0.9374], ["O", 0.4842, 0.0713, 0.8566], ["O", 0.7133, 0.4749, 0.4885], ["O", 0.586, 0.3279, 0.3911], ["O", 0.9151, 0.6999, 0.9808], ["O", 0.6314, 0.8623, 0.6651], ["O", 0.0675, 0.5714, 0.8869], ["O", 0.1703, 0.8884, 0.6744], ["O", 0.8597, 0.4424, 0.3063], ["O", 0.5489, 0.0074, 0.5057], ["O", 0.8345, 0.927, 0.0169], ["O", 0.6146, 0.458, 0.8944], ["O", 0.7951, 0.9964, 0.455], ["Nb", 0.0172, 0.851, 0.6215], ["Nb", 0.9269, 0.6263, 0.826], ["O", 0.0135, 0.7247, 0.7234], ["Ti", 0.106, 0.9814, 0.9314], ["O", 0.6278, 0.578, 0.6858], ["O", 0.8454, 0.2256, 0.8537], ["O", 0.384, 0.1962, 0.446], ["O", 0.9848, 0.0161, 0.8403], ["O", 0.6843, 0.0689, 0.2311], ["O", 0.0812, 0.0728, 0.0551], ["O", 0.4911, 0.3829, 0.6005], ["O", 0.0089, 0.5674, 0.1441], ["O", 0.0342, 0.0006, 0.5077], ["O", 0.0733, 0.3368, 0.0576], ["O", 0.2201, 0.2144, 0.1744], ["O", 0.6198, 0.8555, 0.9258], ["O", 0.6439, 0.5807, 0.2891], ["O", 0.8458, 0.6142, 0.655], ["Nb", 0.7746, 0.4633, 0.6347], ["Nb", 0.9678, 0.3776, 0.4191], ["O", 0.3888, 0.5165, 0.7762], ["O", 0.5366, 0.8627, 0.1408], ["O", 0.0674, 0.8216, 0.2333], ["O", 0.736, 0.7515, 0.5202], ["Nb", 0.2198, 0.5456, 0.8173], ["O", 0.6462, 0.247, 0.9688], ["Nb", 0.773, 0.7967, 0.9838], ["Nb", 0.0659, 0.1704, 0.1811], ["O", 0.2545, 0.4484, 0.1737], ["Nb", 0.3851, 0.0217, 0.4842], ["O", 0.1077, 0.8341, 0.9889], ["O", 0.9016, 0.2161, 0.1478], ["O", 0.033, 0.0624, 0.2984], ["O", 0.871, 0.1527, 0.6265], ["Nb", 0.441, 0.3428, 0.453], ["O", 0.0464, 0.795, 0.4723], ["O", 0.2231, 0.2569, 0.7342], ["O", 0.6931, 0.3533, 0.7257], ["Nb", 0.5179, 0.4285, 0.759], ["O", 0.8344, 0.4159, 0.0335]]}, "structure_after_r2scan": {"lattice_angstrom": [[11.68, -0.179, -0.12], [-0.179, 11.441, -0.045], [-0.12, -0.045, 11.461]], "sites_fractional": [["O", 0.0331, 0.3344, 0.2789], ["O", 0.3141, 0.2006, 0.9583], ["O", 0.6963, 0.0424, 0.7701], ["O", 0.2365, 0.6173, 0.3699], ["Ti", 0.7657, 0.2045, 0.2348], ["O", 0.4607, 0.6682, 0.2121], ["O", 0.2289, 0.0323, 0.8443], ["O", 0.407, 0.463, 0.329], ["O", 0.2339, 0.6908, 0.1334], ["Ti", 0.7061, 0.6958, 0.663], ["Nb", 0.8477, 0.0772, 0.8026], ["Nb", 0.9666, 0.4247, 0.1426], ["O", 0.3816, 0.0795, 0.6423], ["O", 0.4235, 0.852, 0.777], ["Nb", 0.2987, 0.7941, 0.6833], ["O", 0.0214, 0.2432, 0.4764], ["O", 0.8246, 0.2273, 0.3859], ["Nb", 0.7426, 0.3562, 0.913], ["O", 0.4276, 0.342, 0.0772], ["O", 0.3783, 0.8603, 0.5466], ["O", 0.8441, 0.876, 0.6224], ["O", 0.8544, 0.4759, 0.8194], ["O", 0.04, 0.5111, 0.4547], ["O", 0.6779, 0.327, 0.2142], ["Nb", 0.6904, 0.8952, 0.5086], ["O", 0.4768, 0.109, 0.1044], ["Nb", 0.091, 0.737, 0.1086], ["Nb", 0.3278, 0.5759, 0.2466], ["O", 0.143, 0.4962, 0.6755], ["O", 0.2326, 0.9727, 0.4141], ["O", 0.4354, 0.9911, 0.3238], ["O", 0.2514, 0.6979, 0.8185], ["O", 0.2873, 0.6533, 0.5934], ["O", 0.7326, 0.7596, 0.1165], ["Ti", 0.0943, 0.9287, 0.3794], ["Nb", 0.1946, 0.5357, 0.5145], ["O", 0.9232, 0.3734, 0.6089], ["Nb", 0.9144, 0.1183, 0.4927], ["Nb", 0.61, 0.7363, 0.2255], ["Ti", 0.698, 0.4442, 0.327], ["O", 0.274, 0.4075, 0.4927], ["O", 0.7697, 0.7181, 0.8297], ["Nb", 0.2615, 0.3245, 0.0579], ["O", 0.462, 0.2871, 0.8253], ["O", 0.6281, 0.8482, 0.3419], ["Ti", 0.4837, 0.2239, 0.9905], ["Nb", 0.5363, 0.002, 0.2041], ["Nb", 0.5572, 0.945, 0.8075], ["Nb", 0.3269, 0.1589, 0.7809], ["O", 0.2338, 0.4184, 0.923], ["O", 0.4862, 0.0691, 0.8721], ["O", 0.7839, 0.4533, 0.4742], ["O", 0.5877, 0.3638, 0.412], ["O", 0.9231, 0.7195, 0.9814], ["O", 0.6282, 0.8419, 0.671], ["O", 0.068, 0.5721, 0.8904], ["O", 0.1743, 0.8839, 0.6703], ["O", 0.8613, 0.4435, 0.2803], ["O", 0.5653, 0.9974, 0.5133], ["O", 0.8415, 0.9603, 0.944], ["O", 0.6199, 0.4612, 0.8993], ["O", 0.7981, 0.9976, 0.4398], ["Nb", 0.0032, 0.8612, 0.6259], ["Nb", 0.9305, 0.6303, 0.8324], ["O", 0.0097, 0.7394, 0.7383], ["Ti", 0.1016, 0.9868, 0.9128], ["O", 0.6285, 0.5558, 0.6755], ["O", 0.8515, 0.2182, 0.8746], ["O", 0.3997, 0.1908, 0.4369], ["O", 0.9955, 0.993, 0.7834], ["O", 0.6871, 0.0652, 0.2235], ["O", 0.0635, 0.0834, 0.0347], ["O", 0.4747, 0.3745, 0.6103], ["O", 0.0208, 0.5784, 0.1424], ["O", 0.0292, 0.0083, 0.5207], ["O", 0.0719, 0.332, 0.0628], ["O", 0.2133, 0.2128, 0.1791], ["O", 0.627, 0.8649, 0.9254], ["O", 0.6621, 0.5905, 0.282], ["O", 0.8486, 0.6124, 0.6588], ["Nb", 0.7952, 0.4468, 0.6485], ["Nb", 0.9431, 0.3814, 0.4263], ["O", 0.3908, 0.5192, 0.7861], ["O", 0.5338, 0.8611, 0.1291], ["O", 0.0712, 0.8303, 0.2378], ["O", 0.7069, 0.7284, 0.5076], ["Nb", 0.2163, 0.5375, 0.8137], ["O", 0.646, 0.2455, 0.982], ["Nb", 0.781, 0.8127, 0.9687], ["Nb", 0.056, 0.1725, 0.1759], ["O", 0.2535, 0.463, 0.1548], ["Nb", 0.3977, 0.0108, 0.489], ["O", 0.1152, 0.8472, 0.9855], ["O", 0.8927, 0.2155, 0.1469], ["O", 0.0296, 0.0642, 0.297], ["O", 0.8671, 0.1351, 0.6427], ["Nb", 0.4352, 0.3454, 0.453], ["O", 0.0429, 0.7999, 0.4828], ["O", 0.2332, 0.2551, 0.7223], ["O", 0.6981, 0.3407, 0.7329], ["Nb", 0.5174, 0.4349, 0.7615], ["O", 0.8361, 0.4208, 0.0373]]}, "notes_on_the_results": {"why_null": "Values of dielectric_dependent_pbe0_with_vibrations that aren't known to be sound are left out."}, "run_times": ["r²SCAN and HSE06 on the channel in our DFT code, 2 runs (3 to 12 atoms): 22 to 28 s each on 16 vCPUs (AMD EPYC, Intel Xeon).", "melt and quench of the film with PET-MAD, 16 runs (114 atoms): 836 to 2,286 s each on 4 vCPUs (AMD EPYC, Intel Xeon).", "relaxation of the sheet on the film with PET-MAD and D3, 16 runs (150 atoms): 235 to 990 s each on 4 vCPUs (AMD EPYC, Intel Xeon).", "r²SCAN+rVV10 relaxation of the stack in our DFT code, 16 runs (150 atoms): 60 to 110 s each on 16 vCPUs (AMD EPYC).", "melt, quench and vibrations of the glass with PET-MAD, on its energy's gradient, 6 runs (102 atoms): 1,622 to 1,742 s each on 4 vCPUs (Intel Xeon).", "r²SCAN relaxation of the glass in our DFT code, 6 runs (102 atoms): 214 to 2,895 s each on 16 vCPUs (AMD EPYC, Intel Xeon).", "levels of the glass in our DFT code, once with HSE06 and twice with dielectric-dependent PBE0, 6 runs (102 atoms): 273 to 605 s each on 16 vCPUs (AMD EPYC, Intel Xeon)."]}